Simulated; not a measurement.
{"formula": "Ra6PuO8", "space_group": "Fm-3m", "property": "electric field gradients and quadrupole couplings", "method": {"name": "r²SCAN+U (U = 1 eV on Pu)", "program": "dft", "known_error": "In our tests on 74 crystals, none a known magnet or with a U, 83 quadrupole couplings lay typically 10% from the measured ones, but small ones can be far off, and in four salts with nearly degenerate d orbitals Fe's Mössbauer splittings were mostly 1.6 to 3 times too large."}, "notes": ["The gradients are for atoms at rest. Vzz is the tensor's principal value of largest size. A coupling is the size of eQVzz/h, for the isotope's tabulated quadrupole moment Q (Stone, IAEA, INDC(NDS)-0833, 2021). A site's number counts its element's sites in the structure's order.", "Spin–orbit coupling is left out, which can move the gradients at and beside Pu. In our tests it moved some heavy elements' by next to nothing, and Bi's in Bi₂Se₃ by over half.", "We haven't compared a gradient at Ra with measurement, so the known error doesn't cover it.", "The gradients are those of the magnetic state, whose order, uneven filling of the orbitals or slight distortion can give a site a gradient or an asymmetry that the structure's symmetry forbids. Where it makes a site's atoms differ, the largest is given. An NQR line leaves out the hyperfine field of that order, which would split it.", "The remaining notes are on the crystal's structure and ground state.", "Nearly all the compounds of Ra from which the hull is built are copies of like elements' compounds, so a missing competing phase is likelier than usual.", "With spin–orbit coupling a gap in r²SCAN+U is usually too narrow, so it needn't be nearer the real one than the gap without.", "r²SCAN+U can choose the wrong magnetic order, or give one to a crystal that really has none."], "caution": "The crystal's structure or ground state is in some doubt; see the notes after the results.", "values": {"sites": {"Ra": {"Vzz_1e21_V_per_m2": 36.8, "asymmetry": 0.73}, "Pu": {"Vzz_1e21_V_per_m2": null}, "O1": {"Vzz_1e21_V_per_m2": 0.02, "asymmetry": 0.0, "Vzz_axis": "along ⟨111⟩", "isotope": "17O", "quadrupole_coupling_size_MHz": 0.013, "highest_NQR_line_MHz": 0.004}, "O2": {"Vzz_1e21_V_per_m2": 1.6, "asymmetry": 0.27, "Vzz_axis": "at 12° to its shortest bond (to Pu)", "isotope": "17O", "quadrupole_coupling_size_MHz": 0.993, "highest_NQR_line_MHz": 0.294}}}, "structure": {"cell": {"a": 11.212}, "sites": [["Ra", "24d", 0, 0.25, 0.25], ["Pu", "4a", 0, 0, 0], ["O", "8c", 0.25, 0.25, 0.25], ["O", "24e", 0.2035, 0, 0]], "relaxed_in": "r²SCAN+U (U = 1 eV on Pu)", "starting_structure": "a guess, made by putting other elements into another crystal's structure, with its cell estimated from like compounds, by learned potentials and a fit to DFT's volumes"}, "ground_state": {"method": "r²SCAN+U", "program": "dft", "energy_above_hull_meV_per_atom": 35, "magnetic_order": "ferromagnetic", "kind_of_order_is_decided_in_this_method": false}, "notes_on_the_results": {"notes": ["In 10²¹ V/m², Vzz comes out as −15.1 (asymmetry 0.00) at Pu. That isn't given as a value, since the f shell may be partly filled, and this calculation can't be relied on for which of its orbitals are filled.", "By Löwdin's projections, O1's p orbital along the axis of Vzz holds 1.67 electrons, and the two across it 1.67 each on average; O2's p orbital along the axis of Vzz holds 1.62 electrons, and the two across it 1.66 each on average. These counts move charge from anions to cations, so they compare only between sites with like neighbours, and to about 0.03 electron. In our tests an imbalance of under 0.2 electron followed the gradient poorly.", "The structure's symmetry would allow no gradient at O1, but the ordered orbitals break that symmetry.", "The remaining notes are on the crystal's structure and ground state.", "The ground state's moments on plutonium are the spins alone, without the orbital moments that spin–orbit coupling brings. The real moments on plutonium, and their order, may be quite different, or they may vanish.", "The magnetic order is undecided, since the lowest states are too close to rank with confidence. The spins lie 7.9 Å or more apart and hardly couple, so they would be paramagnetic at all but the lowest temperatures.", "The electrons with a U may settle in several states, and this is the lowest that a search found in this cell."]}, "run_times": {"this_property": ["r²SCAN+U single point with electric field gradients (15 atoms, 128 k-points, spin-polarised): 33 s on 16 vCPUs (Intel Xeon).", "r²SCAN+U single point (15 atoms, 128 k-points, spin-polarised): 32 s on 16 vCPUs (Intel Xeon).", "Together these used 17 vCPU-minutes."]}}